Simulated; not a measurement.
{"formula": "LaNiRu2Ga4", "space_group": "R-3m", "property": "Bader charges", "method": {"name": "r²SCAN, with Bader's analysis of the density", "program": "our DFT code", "known_error": "In our tests on over 100 crystals, our DFT code's and VASP's mean charges of an element differed by 0.01 e in the median, and by about 0.3 e at most, in perchlorates, where our DFT code's match a calculation with all the electrons."}, "notes": ["Sites are numbered by element in the order of the structure's list, and are given only where an element's atoms differ by 0.05 e or more.", "A Bader charge is not an oxidation state: in a salt it's usually smaller, and in an alloy it also counts how the atoms share the space.", "Our own script averages the atoms' charges, and gives any maximum of the density on a bond between two like atoms of a non-metal or metalloid to those atoms.", "Electrons between the atoms, as in an electride, count as an atom's unless the density has a maximum there."], "values": {"mean_charges_e": {"La": 1.46, "Ni": -0.16, "Ru": -0.88, "Ga": 0.12}, "charges_of_unlike_sites_e": {"Ga1": 0.42, "Ga2": -0.18}, "mean_basin_volumes_Å3": {"La": 23.6, "Ni": 11.8, "Ru": 19.9, "Ga": 15.0}}, "structure": {"cell": {"a": 4.199, "c": 26.592}, "sites": [["La", "3a", 0, 0, 0], ["Ni", "3b", 0, 0, 0.5], ["Ru", "6c", 0, 0, 0.2277], ["Ga", "6c", 0, 0, 0.1323], ["Ga", "6c", 0, 0, 0.4075]], "relaxed_in": "r²SCAN", "starting_structure": "a calculated one from the Alexandria database"}, "ground_state": {"method": "r²SCAN", "program": "our DFT code", "energy_above_hull_meV_per_atom": 79, "magnetic_order": "none"}, "run_times": {"this_property": ["Our DFT code, r²SCAN single point with Bader charges (8 atoms, 722 k-points): 22 s on 4 vCPUs (AMD EPYC)."]}}